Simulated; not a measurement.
{"formula": "BaZn5", "space_group": "Cmcm", "property": "electron–phonon coupling and superconductivity", "method": {"name": "Harmonic phonons and their coupling to the electrons by linear response in r²SCAN, without spin–orbit coupling, and then the isotropic Eliashberg equations, with an assumed μ* of 0.13, the conventional value (arXiv:cond-mat/9604124), which we take at the phonons' root mean square energy", "program": "dft", "known_error": "In our tests on 39 superconductors it gave 0.3 to 5.5 times the measured transition temperature, and typically 1.3 times, on 20 its λ was typically 1.5 times the value inferred from experiment, and a few metals that hardly superconduct, or don't, got transitions of up to 12 K."}, "notes": ["The mesh of phonons stands for a supercell 13 Å wide. The electrons' smearing of 0.4 eV, with which the phonons were calculated, can hide a weak charge-density wave. For the sums over the Fermi surface, the phonons and their coupling were interpolated onto a much denser mesh.", "Our own script gets the gap at 0 K, which is Δ and not 2Δ, from the isotropic transition by Mitrović's fit, the coherence length from that gap, and the penetration depth from λ and the plasma energy, as means over directions for a crystal without defects."], "caution": "Some of these results are doubtful; see the notes after them.", "structure": {"cell": {"a": 10.789, "b": 8.289, "c": 5.27}, "sites": [["Ba", "4c", 0, 0.1646, 0.25], ["Zn", "4c", 0, 0.58, 0.25], ["Zn", "8e", 0.2978, 0, 0], ["Zn", "8g", 0.1942, 0.7716, 0.25]], "relaxed_in": "r²SCAN", "starting_structure": "a calculated one from the Materials Project"}, "values": {"electron_phonon_coupling_lambda": 0.45, "lambda_by_the_element_that_moves": {"Ba": 0.11, "Zn": 0.34}, "three_lowest_branches_share_of_lambda_percent": 19, "most_strongly_coupled_share_of_the_zone_that_gives_half_of_lambda_percent": 47, "superconducting_temperature_K": 0.45, "superconducting_temperature_at_other_mu_star_K": {"0.10": 0.89, "0.16": 0.19}, "superconducting_temperature_anisotropic_K": 0.47, "superconducting_temperature_by_mcmillans_formula_K": 0.52, "superconducting_temperature_by_allen_and_dynes_formula_K": 0.53, "superconducting_gap_meV": 0.069, "london_penetration_depth_nm": 61, "coherence_length_nm": 1200, "sommerfeld_coefficient_with_phonon_enhancement_mJ_per_K2_per_mol_of_formula_units": 7.4, "states_of_both_spins_at_fermi_level_per_eV_per_atom": 0.36, "plasma_energy_eV": 3.9, "root_mean_square_fermi_speed_1e6_m_per_s": 0.57, "coupling_weighted_logarithmic_mean_phonon_energy_meV": 11, "coupling_weighted_root_mean_square_phonon_energy_meV": 14, "lambda_times_mean_square_phonon_energy_meV2": 84, "phonon_energy_below_which_half_of_lambda_lies_meV": 12, "highest_phonon_energy_meV": 30}, "ground_state": {"method": "r²SCAN", "program": "dft", "energy_above_hull_meV_per_atom": 0, "magnetic_order": "none"}, "notes_on_the_results": {"notes": ["The anisotropic transition temperature is from equations that let the gap vary over the Fermi surface, and follow the density of states away from the Fermi level. At a quarter of that temperature, the middle 90% of the states at the Fermi level have gaps of 0.060 to 0.085 meV, a spread of 34% of their mean. With a transition under 1 K, that spread is unsure, and isn't among the values.", "With an eighth of the points on the mesh for the Fermi surface, λ comes out 4% lower, and the transition 0.1 K lower. The full mesh's density of states is within 3% of the converged one. The phonons' own mesh wasn't refined. At q = (0.5, 0.5, 0) and q = (0.5, 0.5, 0.5) in the reciprocal axes of the cell that is given, where a distortion would double the primitive cell, the phonons are merely interpolated, so an instability there could be missed."]}, "run_times": {"this_property": ["r²SCAN single point, 2 runs (12 atoms): 8 s (48 k-points) and 22 s (360 k-points) on 4 vCPUs (AMD EPYC).", "r²SCAN relaxation (12 atoms, 180 k-points, 2 steps): 8 s on 16 vCPUs (AMD EPYC).", "r²SCAN DFPT electron–phonon coupling with its ground state, Boltzmann resistivity and Eliashberg equations (12 atoms, 64 k-points, 8-point q-mesh, 1,728-point fine k- and q-mesh): 2.3 h on 60 vCPUs (Intel Xeon).", "Together these used 139 vCPU-hours."]}}